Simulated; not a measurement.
{"title": "Selective deposition: Ru(EtCp)₂ [bis(ethylcyclopentadienyl)ruthenium] on a layer of the inhibitor triazole [1,2,4-triazole] on bare Ru(0001)", "layer": {"each_molecule_binds_by": "triazole → C₂H₃N₃*", "molecules_in_the_full_cell": 6, "molecules_per_nm2": 3.8, "note": "The layer is taken as given here, whether or not it would form and last at a process's temperature."}, "notation": "A star marks what is bound to the surface, and an inhibitor's group is written as its formula in square brackets.", "series": [{"series": "Selective deposition: Ru(EtCp)₂ [bis(ethylcyclopentadienyl)ruthenium] on a layer of triazole [1,2,4-triazole] on each surface", "what_changes": "the surface"}, {"series": "Selective deposition: each precursor on a layer of triazole [1,2,4-triazole] on bare Ru(0001)", "what_changes": "the precursor"}, {"series": "Selective deposition: Ru(EtCp)₂ [bis(ethylcyclopentadienyl)ruthenium] on a layer of each inhibitor on bare Ru(0001)", "what_changes": "the inhibitor"}], "method": {"slab": "The slab was cut from the bulk crystal, with 4 atomic layers. The lowest 2 are held at the bulk's places. Its pattern was then repeated in a wider cell. Learned potentials proposed the layer's packing. For this record DFT relaxed all but the 50 held atoms of the slab's 148 (Ru₁₀₀C₁₂H₁₈N₁₈), in a periodic cell of 13.49 by 13.49 Å at 120° (1.57 nm²) that is 30 Å high. Those atoms and that height are the full layer's.", "dft": "Plane-wave PAW DFT, with a cutoff of 510 eV (around which the plane waves fade out), a 2×2 mesh of k-points shifted from Γ by 0.5 and 0.5 of a step, Gaussian smearing of 0.2 eV and a dipole correction. Each gas is one molecule in a box, at the same cutoff. Structures were converged on r²SCAN+rVV10's own forces, to 0.05 eV/Å, or at worst 0.1, unless a doubt says otherwise, by our optimiser, in which a learned potential only chooses the next point. Each energy is then a single point with a search for lower electronic states, magnetic ones included. The values in optB88-vdW and rev-vdW-DF2 are such single points on r²SCAN+rVV10's structures, and not those methods' own minima or saddles.", "search": "The structures were proposed by the potential PET-MAD (PET-MAD-S 1.6, learned from r²SCAN without spin), with D3(BJ) added. For binding, the whole precursor was dropped on the layer from up to 30 starts, and the lowest were briefly annealed with the layer. A reaction's own start counts as bound too, unless the potential's way in to it has a hump that would hinder it. A lower start behind such a hump is noted, or listed as a reaction if it binds by over 1.8 eV. Each search's energies count from the lowest, in DFT, of a few forms of the layer alone, among them any lower one that it had itself made. These reactions were searched, unless a note says otherwise: the sort that is fastest on the clean face and up to two others, at the roomiest places that the layer leaves, and the likeliest of a few sorts of attack on the inhibitor. For each, the precursor was lowered into the layer from up to 30 starts, held with its bonds half made, and annealed. The lowest structures were climbed to saddles, or scanned along those bonds. Where the top was low, the precursor was also drawn back out by stages, to look for a higher point on its way in. DFT then converged the best path's top and its products, but didn't follow the path between them. A saddle has a negative curvature in DFT along the reacting bonds, and may have soft unstable motions besides. Where none was reached, the top is a structure that springs held, without the springs' energy, which can lie above or below the true saddle. Where the way in has a top too, the values are for the one whose free energy at 500 K is estimated to be higher, and each rate takes whichever is higher by its own method and temperature. A second learned potential also annealed some of the best structures, and its structure is used where DFT found that clearly lower. Where that had lowered a saddle much, its products were also relaxed from there, and are given if they're clearly lower. A lower pose or path, or another reaction altogether, may exist.", "states": "All of these are r²SCAN+rVV10's, unless a key names another method. An atom's number is its place in the cell, and a bonded neighbour is any atom within about 1.3 times the sum of the covalent radii, which at a saddle can be a mere contact. Energies count from the surface before the step, with any arriving gas far away. The dipole is the whole cell's, and is positive where its positive end is on top. The room above a site is the mean distance to the inhibitors' nearest heavy atom from points 1.5, 3 and 4.5 Å above it, each counted up to 6 Å. Positions are those of the precursor and the atoms that hold it, with the vacuum along +z.", "rates": "Rates are by transition-state theory, from each named method's energies on r²SCAN+rVV10's structures, with a value for each temperature. The spread is the range of the methods' logarithms. rev-vdW-DF2 and optB88-vdW are close kin, so their agreement shows little. Gases are ideal, with their translation, rigid rotation, symmetry number and spin. Estimated vibrations come from a rule of ours, which turns a gas's rigid motions into soft vibrations and is fitted to calculated ones, so their prefactors are only typical ones. On 919 calculated states, most of them outside that fit, it misses the free energy's thermal part by 12% on average (about 13-fold in a rate at 280 °C), and by far more with bulky ligands, so it's shifted to match a like calculated state where there is one. For a bulky precursor that is bonded or reacting on an insulator's layer, that shift instead comes from fits of ours to how tightly its structure is held, made on about 4,000 calculated states. With each face left out in turn, they miss those states' thermal part by 5% on average (about threefold in a rate at 250 °C). They're less sure in the most crowded states, and at a top that is no saddle. On a conductor's layer the same fits are used, and are less sure, since they were made on insulators. They're corrected there by half of their mean miss on the clean face, for that precursor or else for others. Every site is taken to cover 0.2 nm², to match the calculated one, to ignore its neighbours and to trap each molecule that strikes it while it's empty. Desorption follows from that by detailed balance. “At once” marks a constant over kT/h, about 10¹³ s⁻¹, where this theory fails and no spread is given. A reaction's rate is how fast an unreacted site is converted for good, if that were its only reaction. A product can fall back until its by-product leaves, or until a further step uses it up, which is assumed to take a second. Only the time that a site spends unreacted is counted, so a rate can exceed that step's. An H atom that splits off an arriving molecule on a metal is assumed not to return. The rate includes the wait for a molecule, so it can't exceed the collisions, and methods that all reach that limit may still differ on the barrier. Tunnelling, other conformers and a weakly bound molecule's free gliding are left out, so the spread isn't the whole error. These are single steps on an ideal face, and not rates of growth."}, "known_errors": ["This method's transition states missed our check against measurements: r²SCAN+rVV10 put 18 of 19, mostly of small molecules on silicon and metals, lower against the gas than experiments do, and was off by 0.38 eV on average (76% of their mean size, or 3.7 decades in a rate at 250 °C), and rev-vdW-DF2 by 0.30 eV (59%). A second check judged r²SCAN+rVV10's mean errors by pass marks that we fixed beforehand. Its measurements are mostly of small molecules, and its desorptions mostly of weakly bound ones, near 200 K. The 55 free-energy barriers to desorption from metals were 22% off, mostly too high, which passes, but is no better than guessing one value for all (rev-vdW-DF2 was 30% off, mostly too low, and misses). Without Au and Ag r²SCAN+rVV10's error is 32%, which would miss. The 31 on bare oxides and graphite were 18% off, which passes (rev-vdW-DF2 was 29% off, and misses). The 20 prefactors of desorption were 1.5 decades off, mostly too high, which only just passes, but is no better than guessing one value for all. The 16 free-energy barriers to a first reaction on metals were 26% off, mostly too low, which misses (rev-vdW-DF2 was 26% off, mostly too low, and misses). The 14 free-energy barriers to a layer's decomposition on metals were 51% off, mostly too high, which misses, and is no better than guessing one value for all (rev-vdW-DF2 was 50% off, and misses). The worst was four times too high, in a perfect layer that left its fragments no free site, and 3 more layers gave no value. The 10 chances that a precursor reacts at a collision were 4.2 decades off, too high in 8, which misses, and is no better than guessing one value for all (rev-vdW-DF2 was 4.0 decades off, too high in 8, and misses). About half of those references are our estimates from the dose that saturates a face, whereas the calculation is for its best site. The 12 chances that H₂ or CH₄ reacts at a collision with a metal were 1.6 decades off, too high in 12, which passes (rev-vdW-DF2 was 1.0 decades off, too high in 10, and passes). The 43 full layers' densities were 27% off, which misses. On metals the outcome was right for 42 of 43 molecules that react on heating, and 18 of 27 that leave whole, which misses. Another 5 of its slowest cases hadn't ended. No rate was checked for a precursor of Mo, Ru or Hf, on a native oxide, or for any precursor on a layer.", "The layer is one packing in a small periodic cell, on an ideal slab, and a missing molecule repeats in every cell. A real layer has a range of gaps, and boundaries and dirt, and can spread aside to make room. A co-reactant can also change it, as by hydrolysing a silane's remaining ligands. So these numbers don't say whether a real film grows. No barrier in a layer has been checked against a measurement.", "Forty cases on layers were searched again, from another seed and with twice the effort. In r²SCAN+rVV10, 76 bound states moved by 0.06 eV on average (5% of the binding), and three were lower by 0.2 to 0.9 eV. 126 reactions' tops moved by 0.15 eV (13% of their mean distance from the gas's level): 12 were lower by 0.2 to 1.3 eV, and 14 higher by 0.2 to 1.0. So the fastest rate at 250 °C moved over a hundredfold on 17 of 75 faces. Both searches share their potentials and their rules for sites, and can miss the same path.", "Outside the rates, energies are electronic ones, extrapolated to no smearing, with no zero-point, thermal or entropy terms and no spin–orbit coupling. They hold for this slab and coverage, and the slab's size wasn't varied for this case.", "These are calculated steps on ideal slabs, and no forecast of whether or where a film grows, even where the methods agree. A rule that we built on such steps called 22 of 50 published cases of selective deposition rightly (44%), where always saying “no selectivity” gets 25."], "on_the_full_layer": {"the_layer_alone": {"room_above_the_roomiest_site_Å": 2.5, "work_function_eV": 3.03, "dipole_e_Å": 1.81}, "binding": {"value": {"quantity": "adsorption energy of the whole precursor, which is negative where it binds", "eV": {"r²SCAN+rVV10": -0.89, "optB88-vdW": -0.96, "rev-vdW-DF2": -0.71}, "agreement": "The slab's 3 methods with dispersion agree on the sign, and span 0.25 eV, or 28% of r²SCAN+rVV10's value."}, "held_by": "no bond or hydrogen bond, going by distances", "shortest_distances_Å": {"its C to an inhibitor's H": 2.32}, "height_of_its_Ru_above_the_undisturbed_layer's_highest_heavy_atom_Å": 3.4, "bader_charge_of_the_bound_molecule_e": -0.01}, "reactions": [{"sort": "scission of one of its C–H bonds", "equation": "Ru(EtCp)₂ → C₁₄H₁₇Ru* + H*, by C–H scission", "outcome": "DFT converged a saddle.", "doubts": ["Some of these results are doubtful; see the notes after them."], "values": [{"quantity": "energy of the saddle, from the layer and the gas apart", "eV": {"r²SCAN+rVV10": 0.16, "optB88-vdW": 0.26, "rev-vdW-DF2": 0.42}, "agreement": "The slab's 3 methods with dispersion agree on the sign, and span 0.26 eV, or 162% of r²SCAN+rVV10's value."}, {"quantity": "barrier, from the bound precursor to the saddle", "eV": {"r²SCAN+rVV10": 1.05, "optB88-vdW": 1.22, "rev-vdW-DF2": 1.13}, "agreement": "The slab's 3 methods with dispersion span 0.17 eV, or 16% of r²SCAN+rVV10's value."}, {"quantity": "that top less the same reaction's on the clean face, each from its own reactants apart, in its own cell and at its own best site, which needn't be the same one", "eV": {"r²SCAN+rVV10": 3.11, "optB88-vdW": 2.66, "rev-vdW-DF2": 2.94}, "agreement": "The slab's 3 methods with dispersion agree on the sign, and span 0.45 eV, or 14% of r²SCAN+rVV10's value."}, {"quantity": "reaction energy with all the products on the surface, from the layer and the gas apart", "eV": {"r²SCAN+rVV10": -0.38, "optB88-vdW": -0.13, "rev-vdW-DF2": -0.05}, "agreement": "The slab's 3 methods with dispersion agree on the sign, and span 0.33 eV, or 87% of r²SCAN+rVV10's value."}], "states": [{"state": "the reaction's top", "energy_eV": 0.16, "lengths_Å": {"C153–H160": 1.59, "H160–Ru99": 1.72, "C153–Ru99": 2.3}, "height_of_its_Ru_above_the_undisturbed_layer's_highest_heavy_atom_Å": 3.4, "bonded_neighbours_Å": {"Ru99": "H160 1.72, C153 2.30, 9 Ru at 2.59 to 2.77", "C153": "H162 1.09, H161 1.09, C152 1.52, Ru99 2.30", "H160": "Ru99 1.72, Ru79 1.92"}, "bader_charges_e": {"Ru99": 0.15, "C153": -0.2, "H160": -0.09}, "work_function_eV": 3.12, "dipole_e_Å": 1.73}, {"state": "the products on the surface", "energy_eV": -0.38, "lengths_Å": {"C153–H160": 2.69, "H160–Ru99": 1.78, "C153–Ru99": 2.19}, "height_of_its_Ru_above_the_undisturbed_layer's_highest_heavy_atom_Å": 3.5, "bonded_neighbours_Å": {"Ru99": "H160 1.78, C153 2.19, 9 Ru at 2.57 to 2.85", "C153": "H161 1.13, H162 1.14, C152 1.54, Ru99 2.19, Ru78 2.41, Ru98 2.47", "H160": "Ru99 1.78, Ru79 1.83, Ru100 1.85"}, "bader_charges_e": {"Ru99": 0.22, "C153": -0.28, "H160": -0.22}, "work_function_eV": 3.09, "dipole_e_Å": 1.76}], "positions_Å": {"the reaction's top": "Ru79 -2.78 12.52 12.40; Ru99 -1.33 10.15 12.36; Ru149 -1.13 10.35 18.38; C150 0.68 10.24 17.16; C151 -0.08 11.38 16.75; C152 -0.57 11.69 15.37; C153 -1.12 10.49 14.62; C154 -0.19 12.25 17.88; C155 0.50 11.65 18.99; C156 1.04 10.41 18.54; H157 0.96 9.41 16.53; H158 -1.30 12.51 15.43; H159 0.27 12.11 14.81; H160 -1.54 11.47 13.44; H161 -2.08 10.14 15.01; H162 -0.39 9.70 14.65; H163 -0.70 13.20 17.89; H164 0.59 12.06 19.98; H165 1.61 9.71 19.13; C166 -2.70 10.25 19.88; C167 -3.30 10.51 18.60; C168 -4.17 11.66 18.21; C169 -3.88 12.96 18.94; C170 -2.99 9.39 17.75; C171 -2.21 8.46 18.51; C172 -2.03 8.99 19.82; H173 -2.74 10.91 20.73; H174 -4.07 11.80 17.13; H175 -5.22 11.38 18.38; H176 -2.84 13.26 18.78; H177 -4.04 12.86 20.01; H178 -4.53 13.76 18.58; H179 -3.29 9.29 16.72; H180 -1.83 7.51 18.16; H181 -1.48 8.53 20.63"}, "notes_on_the_results": {"doubts": ["Its saddle wasn't followed down to the reactants and the products.", "The search moved inhibitors by up to 1.8 Å across the face, and the energies include that. No barrier to those moves was calculated, so the layer may block more than this shows."]}}, {"sort": "an attack at the inhibitor's own N–H", "equation": "[C₂H₂N₃]H* + Ru(EtCp)₂ → [C₂H₂N₃]Ru(EtCp)* + EtCpH", "outcome": "DFT converged a saddle, which in the learned potential leads from the whole precursor to the products. On the way in between the inhibitors, the potential found no hump that lay above both its own top of the reaction and a level 1.1 eV under the gas.", "values": [{"quantity": "energy of the saddle, from the layer and the gas apart", "eV": {"r²SCAN+rVV10": 1.88, "optB88-vdW": 1.46, "rev-vdW-DF2": 1.86}, "agreement": "The slab's 3 methods with dispersion agree on the sign, and span 0.42 eV, or 22% of r²SCAN+rVV10's value."}, {"quantity": "barrier, from the bound precursor to the saddle", "eV": {"r²SCAN+rVV10": 2.77, "optB88-vdW": 2.42, "rev-vdW-DF2": 2.57}, "agreement": "The slab's 3 methods with dispersion span 0.35 eV, or 13% of r²SCAN+rVV10's value."}, {"quantity": "reaction energy with all the products on the surface, from the layer and the gas apart", "eV": {"r²SCAN+rVV10": 1.71, "optB88-vdW": 1.21, "rev-vdW-DF2": 1.66}, "agreement": "The slab's 3 methods with dispersion agree on the sign, and span 0.50 eV, or 29% of r²SCAN+rVV10's value."}, {"quantity": "reaction energy with its last product in the gas, from the layer and the gas apart", "eV": {"r²SCAN+rVV10": 3.1, "optB88-vdW": 2.64, "rev-vdW-DF2": 2.91}, "agreement": "The slab's 3 methods with dispersion agree on the sign, and span 0.46 eV, or 15% of r²SCAN+rVV10's value."}], "states": [{"state": "the reaction's top", "energy_eV": 1.88, "lengths_Å": {"H148–C150": 1.25, "Ru149–N144": 1.98, "N144–H148": 1.45, "Ru149–C150": 3.06, "Ru149–C151": 3.39, "Ru149–C154": 2.87, "Ru149–C155": 2.16, "Ru149–C156": 2.24}, "height_of_its_Ru_above_the_undisturbed_layer's_highest_heavy_atom_Å": 3.2, "bonded_neighbours_Å": {"N144": "C143 1.28, Ru149 1.98", "H148": "C150 1.25", "Ru149": "N144 1.98, C171 2.11, C172 2.12, C155 2.16, C166 2.21, C170 2.23, C156 2.24, C167 2.29", "C150": "H157 1.09, H148 1.25, C151 1.45, C156 1.49"}, "bader_charges_e": {"N144": -1.26, "H148": 0.26, "Ru149": 0.82, "C150": -0.12}, "work_function_eV": 3.4, "dipole_e_Å": 1.49}, {"state": "the products on the surface", "energy_eV": 1.71, "lengths_Å": {"H148–C150": 1.1, "Ru149–N144": 1.87, "N144–H148": 3.39, "Ru149–C150": 3.09, "Ru149–C151": 3.56, "Ru149–C154": 3.18, "Ru149–C155": 2.23, "Ru149–C156": 2.12}, "height_of_its_Ru_above_the_undisturbed_layer's_highest_heavy_atom_Å": 3.2, "bonded_neighbours_Å": {"N144": "C143 1.27, Ru149 1.87", "H148": "C150 1.10", "Ru149": "N144 1.87, C156 2.12, C167 2.17, C166 2.18, C170 2.22, C172 2.23, C155 2.23, C171 2.27", "C150": "H148 1.10, H157 1.10, C151 1.51, C156 1.52"}, "bader_charges_e": {"N144": -1.24, "H148": 0.01, "Ru149": 0.89, "C150": 0.03}, "work_function_eV": 3.25, "dipole_e_Å": 1.62}, {"state": "the surface without what leaves", "energy_eV": 3.1, "lengths_Å": {"Ru149–N144": 1.83}, "height_of_its_Ru_above_the_undisturbed_layer's_highest_heavy_atom_Å": 3.2, "bonded_neighbours_Å": {"N144": "C143 1.29, Ru149 1.83", "Ru149": "N144 1.83, C170 2.09, C167 2.12, C171 2.15, C166 2.18, C172 2.19"}, "bader_charges_e": {"N144": -1.34, "Ru149": 0.7}, "work_function_eV": 3.49, "dipole_e_Å": 1.41}]}], "not_searched": ["The clean face's reaction Ru(EtCp)₂ → Ru(EtCp)* + EtCp* wasn't searched here."], "rates": {"celsius": [150, 250, 350], "gas_pressure_Pa": 10, "log10_collisions_with_a_site_per_second": [4.2, 4.1, 4.1], "the_whole_molecule": {"vibrations": "estimated", "entropy_of_adsorption_J_per_mol_K_at_250_C_and_1_bar": -198, "desorption": {"log10_prefactor_per_second_at_250_C": 18.2, "arrhenius_activation_energy_eV_at_250_C": {"r²SCAN+rVV10": 0.78, "rev-vdW-DF2": 0.59, "optB88-vdW": 0.85}, "log10_rate_constant_per_second": {"r²SCAN+rVV10": [9.0, 10.8, 12.0], "rev-vdW-DF2": [11.2, 12.5, "at once"], "optB88-vdW": [8.1, 10.1, 11.4], "spread": [3.1, 2.4, null]}}, "log10_share_of_sites_taken_if_it_did_not_react": {"r²SCAN+rVV10": [-4.8, -6.6, -7.9], "rev-vdW-DF2": [-7.0, -8.4, -9.3], "optB88-vdW": [-4.0, -6.0, -7.3], "spread": [3.0, 2.4, 2.0]}}, "reactions": [{"equation": "Ru(EtCp)₂ → C₁₄H₁₇Ru* + H*, by C–H scission", "note": "By r²SCAN+rVV10 at 150 °C its H could return within a second, so its rate holds only if that H is carried off.", "vibrations": "estimated", "over_its_transition_state_from_the_bound_molecule": {"log10_prefactor_per_second_at_250_C": 12.5, "arrhenius_activation_energy_eV_at_250_C": {"r²SCAN+rVV10": 0.84, "rev-vdW-DF2": 0.92, "optB88-vdW": 1.01}, "log10_rate_constant_per_second": {"r²SCAN+rVV10": [2.4, 4.4, 5.7], "rev-vdW-DF2": [1.5, 3.6, 5.0], "optB88-vdW": [0.4, 2.7, 4.3], "spread": [2.0, 1.7, 1.4]}}, "log10_reverse_rate_constant_per_second": {"r²SCAN+rVV10": [6.5, 7.6, 8.4], "rev-vdW-DF2": [7.2, 8.3, 9.0], "optB88-vdW": [8.2, 9.0, 9.6], "spread": [1.7, 1.4, 1.2]}, "log10_chance_that_a_colliding_molecule_reacts_before_it_leaves": {"r²SCAN+rVV10": [-6.5, -6.4, -6.3], "rev-vdW-DF2": [-9.6, -8.9, -8.4], "optB88-vdW": [-7.7, -7.4, -7.1], "spread": [3.1, 2.5, 2.1]}, "log10_rate_per_site_per_second_if_it_were_the_only_reaction": {"r²SCAN+rVV10": [-2.4, -2.3, -2.2], "rev-vdW-DF2": [-5.5, -4.8, -4.3], "optB88-vdW": [-3.5, -3.2, -3.0], "spread": [3.1, 2.5, 2.1]}}, {"equation": "[C₂H₂N₃]H* + Ru(EtCp)₂ → [C₂H₂N₃]Ru(EtCp)* + EtCpH, where the inhibitor's group is in square brackets", "vibrations": "estimated", "over_its_transition_state_from_the_bound_molecule": {"log10_prefactor_per_second_at_250_C": 13.2, "log10_rate_constant_per_second": {"r²SCAN+rVV10": [-17.4, -11.6, -7.6], "rev-vdW-DF2": [-15.0, -9.6, -6.0], "optB88-vdW": [-13.3, -8.3, -4.8], "spread": [4.1, 3.3, 2.8]}}, "log10_rate_per_site_per_second_if_it_were_the_only_reaction": {"r²SCAN+rVV10": [-30.8, -24.0, -19.4], "rev-vdW-DF2": [-28.5, -22.2, -17.9], "optB88-vdW": [-25.2, -19.5, -15.6], "spread": [5.6, 4.5, 3.8]}}]}}, "on_the_layer_with_one_molecule_missing": {"the_layer_alone": {"room_above_the_roomiest_site_Å": 2.9, "work_function_eV": 3.19, "dipole_e_Å": 1.68}, "binding": {"value": {"quantity": "adsorption energy of the whole precursor, which is negative where it binds", "eV": {"r²SCAN+rVV10": -1.07, "optB88-vdW": -1.21, "rev-vdW-DF2": -0.88}, "agreement": "The slab's 3 methods with dispersion agree on the sign, and span 0.33 eV, or 31% of r²SCAN+rVV10's value."}, "held_by": "no bond or hydrogen bond, going by distances", "shortest_distances_Å": {"its H to the face's Ru": 2.62}, "height_of_its_Ru_above_the_undisturbed_layer's_highest_heavy_atom_Å": 3.3, "bader_charge_of_the_bound_molecule_e": -0.03}, "reactions": [{"sort": "scission of one of its C–H bonds", "equation": "Ru(EtCp)₂ → C₁₄H₁₇Ru* + H*, by C–H scission", "outcome": "DFT converged a saddle, which in the learned potential leads from the whole precursor to the products. On the way in between the inhibitors, the potential found no hump that lay above both its own top of the reaction and a level 1.1 eV under the gas.", "values": [{"quantity": "energy of the saddle, from the layer and the gas apart", "eV": {"r²SCAN+rVV10": -0.62, "optB88-vdW": -0.3, "rev-vdW-DF2": -0.23}, "agreement": "The slab's 3 methods with dispersion agree on the sign, and span 0.39 eV, or 63% of r²SCAN+rVV10's value."}, {"quantity": "barrier, from the bound precursor to the saddle", "eV": {"r²SCAN+rVV10": 0.46, "optB88-vdW": 0.91, "rev-vdW-DF2": 0.65}, "agreement": "The slab's 3 methods with dispersion span 0.45 eV, or 98% of r²SCAN+rVV10's value."}, {"quantity": "that top less the same reaction's on the clean face, each from its own reactants apart, in its own cell and at its own best site, which needn't be the same one", "eV": {"r²SCAN+rVV10": 2.33, "optB88-vdW": 2.1, "rev-vdW-DF2": 2.29}, "agreement": "The slab's 3 methods with dispersion agree on the sign, and span 0.23 eV, or 10% of r²SCAN+rVV10's value."}, {"quantity": "reaction energy with all the products on the surface, from the layer and the gas apart", "eV": {"r²SCAN+rVV10": -1.42, "optB88-vdW": -1.02, "rev-vdW-DF2": -0.96}, "agreement": "The slab's 3 methods with dispersion agree on the sign, and span 0.46 eV, or 32% of r²SCAN+rVV10's value."}], "states": [{"state": "the reaction's top", "energy_eV": -0.62, "lengths_Å": {"C147–H156": 1.49, "H156–Ru85": 1.67, "C147–Ru84": 2.69}, "height_of_its_Ru_above_the_undisturbed_layer's_highest_heavy_atom_Å": 1.3, "bonded_neighbours_Å": {"Ru84": "9 Ru at 2.55 to 2.73", "Ru85": "H156 1.67, C147 2.10, 9 Ru at 2.64 to 2.74", "C147": "C146 1.45, C148 1.46, Ru85 2.10, Ru141 2.27", "H156": "Ru85 1.67"}, "bader_charges_e": {"Ru84": 0.06, "Ru85": 0.08, "C147": -0.28, "H156": 0.01}, "work_function_eV": 2.98, "dipole_e_Å": 1.85}, {"state": "the products on the surface", "energy_eV": -1.42, "lengths_Å": {"C147–H156": 2.75, "H156–Ru85": 1.89, "C147–Ru84": 2.38}, "height_of_its_Ru_above_the_undisturbed_layer's_highest_heavy_atom_Å": 1.2, "bonded_neighbours_Å": {"Ru84": "C147 2.38, 9 Ru at 2.57 to 2.75", "Ru85": "H156 1.89, C147 2.11, 9 Ru at 2.61 to 2.79", "C147": "C146 1.45, C148 1.46, Ru85 2.11, Ru141 2.27, Ru84 2.38", "H156": "Ru81 1.84, Ru85 1.89, Ru90 1.89"}, "bader_charges_e": {"Ru84": 0.1, "Ru85": 0.21, "C147": -0.35, "H156": -0.25}, "work_function_eV": 3.01, "dipole_e_Å": 1.83}], "positions_Å": {"the reaction's top": "Ru84 2.67 3.10 12.30; Ru85 0.02 3.10 12.39; Ru141 0.00 3.85 16.33; C142 1.90 4.78 15.95; C143 2.13 3.41 16.27; C144 2.92 2.87 17.42; C145 2.63 1.41 17.73; C146 1.50 2.62 15.26; C147 0.87 3.48 14.27; C148 1.11 4.83 14.76; H149 2.27 5.64 16.49; H150 4.00 2.97 17.21; H151 2.73 3.50 18.30; H152 1.56 1.25 17.88; H153 3.15 1.10 18.64; H154 2.96 0.76 16.92; H155 1.54 1.55 15.20; H156 -0.58 3.37 13.93; H157 0.62 5.72 14.35; C158 -1.38 2.80 17.67; C159 -0.71 3.85 18.38; C160 0.11 3.71 19.63; C161 -0.76 3.78 20.89; C162 -1.08 5.09 17.75; C163 -1.95 4.80 16.66; C164 -2.14 3.38 16.62; H165 -1.33 1.75 17.92; H166 0.65 2.76 19.60; H167 0.86 4.50 19.65; H168 -0.14 3.68 21.79; H169 -1.50 2.98 20.89; H170 -1.29 4.73 20.94; H171 -0.74 6.07 18.05; H172 -2.38 5.51 15.97; H173 -2.76 2.87 15.90"}}, {"sort": "an attack at the inhibitor's own N–H", "equation": "[C₂H₂N₃]H* + Ru(EtCp)₂ → [C₂H₂N₃]Ru(EtCp)* + EtCpH", "outcome": "DFT converged a saddle. On the way in between the inhibitors, the potential found no hump that lay above both its own top of the reaction and a level 1.1 eV under the gas.", "doubts": ["Some of these results are doubtful; see the notes after them."], "values": [{"quantity": "energy of the saddle, from the layer and the gas apart", "eV": {"r²SCAN+rVV10": 1.46, "optB88-vdW": 1.39, "rev-vdW-DF2": 1.68}, "agreement": "The slab's 3 methods with dispersion agree on the sign, and span 0.29 eV, or 20% of r²SCAN+rVV10's value."}, {"quantity": "barrier, from the bound precursor to the saddle", "eV": {"r²SCAN+rVV10": 2.54, "optB88-vdW": 2.59, "rev-vdW-DF2": 2.56}, "agreement": "The slab's 3 methods with dispersion span 0.05 eV, or 2% of r²SCAN+rVV10's value."}, {"quantity": "reaction energy with all the products on the surface, from the layer and the gas apart", "eV": {"r²SCAN+rVV10": 0.01, "optB88-vdW": -0.1, "rev-vdW-DF2": 0.19}, "agreement": "The slab's 3 methods with dispersion disagree on the sign, and span 0.29 eV."}, {"quantity": "reaction energy with its last product in the gas, from the layer and the gas apart", "eV": {"r²SCAN+rVV10": 0.38, "optB88-vdW": 0.43, "rev-vdW-DF2": 0.46}, "agreement": "The slab's 3 methods with dispersion agree on the sign, and span 0.08 eV, or 21% of r²SCAN+rVV10's value."}], "states": [{"state": "the reaction's top", "energy_eV": 1.46, "lengths_Å": {"H108–C142": 1.29, "Ru141–N104": 2.2, "N104–H108": 1.42, "Ru141–C142": 3.4, "Ru141–C143": 3.7, "Ru141–C146": 3.22, "Ru141–C147": 2.49, "Ru141–C148": 2.76}, "height_of_its_Ru_above_the_undisturbed_layer's_highest_heavy_atom_Å": 0.7, "bonded_neighbours_Å": {"N104": "C103 1.33, Ru77 2.09, Ru141 2.20", "H108": "C142 1.29", "Ru141": "N113 2.05, N104 2.20, C164 2.09, C163 2.11, C158 2.18, C162 2.26, C159 2.29, C147 2.49", "C142": "H149 1.08, H108 1.29, C148 1.44, C143 1.45"}, "bader_charges_e": {"N104": -1.21, "H108": 0.31, "Ru141": 0.9, "C142": -0.17}, "work_function_eV": 3.16, "dipole_e_Å": 1.71}, {"state": "the products on the surface", "energy_eV": 0.01, "lengths_Å": {"H108–C142": 1.1, "Ru141–N104": 2.08, "N104–H108": 3.5, "Ru141–C142": 5.23, "Ru141–C143": 6.52, "Ru141–C146": 6.5, "Ru141–C147": 5.25, "Ru141–C148": 4.31}, "height_of_its_Ru_above_the_undisturbed_layer's_highest_heavy_atom_Å": -0.3, "bonded_neighbours_Å": {"N104": "C103 1.33, Ru77 2.00, Ru141 2.08", "H108": "C142 1.10", "Ru141": "N113 1.98, N104 2.08, C164 2.18, C158 2.19, C163 2.24, C159 2.25, C162 2.26, Ru81 2.67, Ru77 2.84, Ru76 2.91", "C142": "H108 1.10, H149 1.10, C148 1.50, C143 1.50"}, "bader_charges_e": {"N104": -1.17, "H108": 0.02, "Ru141": 0.76, "C142": -0.02}, "work_function_eV": 3.08, "dipole_e_Å": 1.77}, {"state": "the surface without what leaves", "energy_eV": 0.38, "lengths_Å": {"Ru141–N104": 2.1}, "height_of_its_Ru_above_the_undisturbed_layer's_highest_heavy_atom_Å": -0.3, "bonded_neighbours_Å": {"N104": "C103 1.33, Ru77 1.99, Ru141 2.10", "Ru141": "N113 2.01, N104 2.10, C158 2.17, C159 2.21, C164 2.21, C162 2.25, C163 2.27, Ru81 2.68, Ru76 2.84, Ru77 2.86"}, "bader_charges_e": {"N104": -1.17, "Ru141": 0.75}, "work_function_eV": 2.84, "dipole_e_Å": 1.98}], "notes_on_the_results": {"doubts": ["Its saddle wasn't followed down to the reactants and the products."]}}], "not_searched": ["The clean face's reaction Ru(EtCp)₂ → Ru(EtCp)* + EtCp* wasn't searched here."], "rates": {"celsius": [150, 250, 350], "gas_pressure_Pa": 10, "log10_collisions_with_a_site_per_second": [4.2, 4.1, 4.1], "the_whole_molecule": {"vibrations": "estimated", "entropy_of_adsorption_J_per_mol_K_at_250_C_and_1_bar": -198, "desorption": {"log10_prefactor_per_second_at_250_C": 18.2, "arrhenius_activation_energy_eV_at_250_C": {"r²SCAN+rVV10": 0.96, "rev-vdW-DF2": 0.77, "optB88-vdW": 1.09}, "log10_rate_constant_per_second": {"r²SCAN+rVV10": [6.8, 9.0, 10.5], "rev-vdW-DF2": [9.1, 10.8, 12.0], "optB88-vdW": [5.2, 7.7, 9.4], "spread": [3.9, 3.1, 2.6]}}, "log10_share_of_sites_taken_if_it_did_not_react": {"r²SCAN+rVV10": [-2.6, -4.9, -6.4], "rev-vdW-DF2": [-4.9, -6.7, -7.9], "optB88-vdW": [-1.1, -3.6, -5.3], "spread": [3.8, 3.1, 2.6]}}, "reactions": [{"equation": "Ru(EtCp)₂ → C₁₄H₁₇Ru* + H*, by C–H scission", "note": "By r²SCAN+rVV10 at 150 °C its H could return within a second, so its rate holds only if that H is carried off.", "vibrations": "estimated", "over_its_transition_state_from_the_bound_molecule": {"log10_prefactor_per_second_at_250_C": 13.0, "arrhenius_activation_energy_eV_at_250_C": {"r²SCAN+rVV10": 0.25, "rev-vdW-DF2": 0.44, "optB88-vdW": 0.7}, "log10_rate_constant_per_second": {"r²SCAN+rVV10": [10.0, 10.5, 10.9], "rev-vdW-DF2": [7.7, 8.7, 9.4], "optB88-vdW": [4.6, 6.2, 7.3], "spread": [5.4, 4.3, 3.6]}}, "log10_reverse_rate_constant_per_second": {"r²SCAN+rVV10": [3.7, 5.4, 6.7], "rev-vdW-DF2": [4.6, 6.2, 7.3], "optB88-vdW": [4.7, 6.3, 7.4], "spread": [1.0, 0.9, 0.7]}, "log10_chance_that_a_colliding_molecule_reacts_before_it_leaves": {"r²SCAN+rVV10": [0.0, 0.0, -0.1], "rev-vdW-DF2": [-1.4, -2.2, -2.6], "optB88-vdW": [-0.7, -1.5, -2.1], "spread": [1.4, 2.2, 2.5]}, "log10_rate_per_site_per_second_if_it_were_the_only_reaction": {"r²SCAN+rVV10": [4.2, 4.1, 4.0], "rev-vdW-DF2": [2.8, 2.0, 1.5], "optB88-vdW": [3.5, 2.6, 2.0], "spread": [1.4, 2.1, 2.5]}}, {"equation": "[C₂H₂N₃]H* + Ru(EtCp)₂ → [C₂H₂N₃]Ru(EtCp)* + EtCpH, where the inhibitor's group is in square brackets", "vibrations": "estimated", "over_its_transition_state_from_the_bound_molecule": {"log10_prefactor_per_second_at_250_C": 12.6, "log10_rate_constant_per_second": {"r²SCAN+rVV10": [-15.2, -9.9, -6.3], "rev-vdW-DF2": [-15.5, -10.2, -6.5], "optB88-vdW": [-15.8, -10.4, -6.7], "spread": [0.6, 0.5, 0.4]}}, "log10_rate_per_site_per_second_if_it_were_the_only_reaction": {"r²SCAN+rVV10": [-17.8, -14.8, -12.6], "rev-vdW-DF2": [-20.4, -16.9, -14.4], "optB88-vdW": [-16.9, -14.0, -12.0], "spread": [3.5, 2.9, 2.4]}}]}}, "run_times": ["annealing of the layer with the learned potential PET-MAD and D3(BJ), 2 runs (140 to 148 atoms): 296 to 471 s each on 16 vCPUs (AMD EPYC, Intel Xeon).", "search for the precursor's poses on the layer with the learned potential PET-MAD and D3(BJ), 2 runs (173 to 181 atoms): 1,202 to 1,397 s each on 16 vCPUs (AMD EPYC).", "search for the precursor's reaction in the layer with the learned potential PET-MAD and D3(BJ), 4 runs (173 to 181 atoms): 2,223 to 4,551 s each on 16 vCPUs (AMD EPYC).", "r²SCAN+rVV10 relaxation of a molecule in the DFT code, with the learned potential PET-MAD choosing the steps (33 atoms): 253 s on 16 vCPUs (AMD EPYC).", "r²SCAN+rVV10 single point of a molecule in the DFT code, with a search for lower electronic states (33 atoms): 33 s on 16 vCPUs (AMD EPYC).", "r²SCAN+rVV10 relaxation, with the learned potential PET-MAD choosing the steps, 19 runs (140 to 181 atoms): 196 to 2,880 s each on 16 vCPUs (AMD EPYC, Intel Xeon).", "anneals by molecular dynamics, and relaxations with a learned potential, and not DFT, 8 runs (173 to 181 atoms): 170 to 241 s each on one shared H100.", "r²SCAN+rVV10 single point, with a search for lower electronic states, 14 runs (140 to 181 atoms): 1,655 to 6,031 s each on 16 vCPUs (AMD EPYC, Intel Xeon).", "r²SCAN+rVV10 search for a saddle in the DFT code, with the learned potential PET-MAD choosing the steps, 8 runs (173 to 181 atoms): 420 to 2,674 s each on 16 vCPUs (AMD EPYC, Intel Xeon).", "r²SCAN+rVV10 relaxation of a molecule in the DFT code, with the learned potential PET-MAD choosing the steps (17 atoms): 179 s on 8 vCPUs (Intel Xeon).", "r²SCAN+rVV10 single point of a molecule in the DFT code, with a search for lower electronic states (17 atoms): 286 s on 8 vCPUs (Intel Xeon).", "rev-vdW-DF2 single point, with a search for lower electronic states, 14 runs (140 to 181 atoms): 758 to 3,165 s each on 16 vCPUs (AMD EPYC, Intel Xeon).", "optB88-vdW single point, with a search for lower electronic states, 14 runs (140 to 181 atoms): 715 to 3,422 s each on 16 vCPUs (AMD EPYC, Intel Xeon).", "rev-vdW-DF2 single point of a molecule in the DFT code, with a search for lower electronic states (33 atoms): 31 s on 16 vCPUs (Intel Xeon).", "optB88-vdW single point of a molecule in the DFT code, with a search for lower electronic states (33 atoms): 23 s on 16 vCPUs (AMD EPYC).", "rev-vdW-DF2 single point of a molecule in the DFT code, with a search for lower electronic states (17 atoms): 34 s on 8 vCPUs (Intel Xeon).", "optB88-vdW single point of a molecule in the DFT code, with a search for lower electronic states (17 atoms): 35 s on 8 vCPUs (Intel Xeon)."]}